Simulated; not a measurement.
{"formula": "Ni5V2O8(OH)4", "space_group": "C2/m", "property": "magnetic ground state among collinear orders", "method": {"name": "r²SCAN+U (U = 2.4 eV on Ni and 1 eV on V)", "program": "dft", "known_error": "On oxides and halides with a U in our tests, it told rightly whether a magnet has a net moment or is an antiferromagnet in 158 of 184, missed measured ordered moments by 0.3 μB on average, and gave an order to 10 of 11 that really have none. Its competing phases and elements may have used any of our builds. Put on one zero, their energies agreed within 0.13 meV per atom in nine of ten, but about one magnetic run in fifty ended in another state."}, "notes": ["The moments are spins alone, and a site's is that within a sphere whose radius is about 0.4 of its atom's shortest bond.", "A label such as Ni1 counts that element's sites, in the structure's order.", "In our tests on oxides of divalent Mn or Ni, the gap in r²SCAN with a U was mostly too narrow, by up to 1.8 eV."], "caution": "Some of these results are doubtful; see the notes after them.", "structure": {"cell": {"a": 9.446, "b": 9.017, "c": 5.155, "beta": 98.63}, "sites": [["Ni", "2a", 0, 0, 0], ["Ni", "4g", 0, 0.3434, 0], ["Ni", "4h", 0, 0.1764, 0.5], ["V", "4i", 0.3118, 0, 0.4437], ["O", "4i", 0.1233, 0, 0.3806], ["O", "4i", 0.376, 0, 0.1485], ["O", "8j", 0.1045, 0.1729, 0.8632], ["O", "8j", 0.1279, 0.3474, 0.3742], ["H", "8j", 0.2064, 0.169, 0.8592]], "relaxed_in": "r²SCAN+U (U = 2.4 eV on Ni and 1 eV on V)", "starting_structure": "a guess, made by putting other elements into another crystal's structure, and relaxing or resizing it with learned potentials"}, "values": {"magnetic_order": "ferrimagnetic", "kind_of_order_is_decided_in_this_method": false, "net_moment_μB_per_formula_unit": 6.0, "magnetisation_T": 0.32, "site_moments_μB": {"Ni1": 1.7, "Ni2": [1.69, -1.69], "Ni3": 1.68, "V": 0.05, "O1": 0.07, "O3": [0.05, 0.02], "O4": [0.05, 0.0]}, "list_of_orders": [{"order": "the ground state's order (spins opposed in all of the Ni2–Ni2 pairs at 2.82 Å, half of the Ni2–Ni3 pairs at 2.99 Å and none of the Ni1–Ni3 pairs at 3.03 Å)", "energy_meV_per_magnetic_atom": -3.0}, {"order": "spins opposed in all of the Ni2–Ni2 pairs at 2.82 Å, all of the Ni2–Ni3 pairs at 2.99 Å and none of the Ni1–Ni3 pairs at 3.03 Å", "energy_meV_per_magnetic_atom": -2.5}, {"order": "spins opposed in all of the Ni2–Ni2 pairs at 2.82 Å, none of the Ni2–Ni3 pairs at 2.99 Å and none of the Ni1–Ni3 pairs at 3.03 Å", "energy_meV_per_magnetic_atom": -2.2}, {"order": "parallel spins", "energy_meV_per_magnetic_atom": 0}]}, "ground_state": {"method": "r²SCAN+U", "program": "dft", "energy_above_hull_meV_per_atom": 0}, "notes_on_the_results": {"notes": ["By their coarse meshes of k-points, the list's energies can be several meV off.", "The magnetic order is undecided, since the lowest states are too close to rank with confidence. One of them has opposed spins and no net moment, and the values are for another. Spins are opposed in all of the Ni2–Ni2 pairs at 2.82 Å and in half of the Ni2–Ni3 pairs at 2.99 Å.", "This is the lowest state found from 31 collinear starts. The list's distances and energies, per Ni, are from rougher runs with fewer k-points, on the structure relaxed from parallel spins. With the full k-points, and relaxed only where that promised a gain, this state lies 3.0 meV per Ni below parallel spins. Relaxing this order promised next to no gain, so its structure is the one to which the parallel start relaxed. The list leaves out further states, from −0.4 up."]}}